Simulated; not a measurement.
{"formula": "CuMg14FeO16", "space_group": "P4/mmm", "property": "band gap", "method": {"name": "HSE06, without phonons or spin–orbit coupling", "program": "dft", "known_error": "In our tests HSE06 and r²SCAN disagreed on which magnets are half-metals, as on Co₂MnSi and Co₂FeSi, and we have no test of one spin's gap against measurement."}, "notes": ["HSE06 exaggerates a metal's splitting of the spins, and can make a half-metal of one that really has no such gap, or no moments.", "The calculation keeps the crystal's symmetry, so it could miss a gap that needs orbitals or charges to order, or atoms to pair.", "The remaining notes are on the crystal's structure and ground state.", "r²SCAN binds monovalent Cu in oxides too weakly against divalent Cu and the metal, by about 0.1 eV for each Cu atom in our test against measurement. So it makes Cu₂O unstable against CuO and Cu, though the real one is stable.", "r²SCAN+U can choose the wrong magnetic order, or give one to a crystal that really has none."], "caution": "Some of these results are doubtful; see the notes after them.", "values": {"band_gap_eV": 0.0, "gap_of_one_spin_eV": 4.7, "sizes_of_the_largest_moments_within_atomic_spheres_μB": {"Fe": 3.73, "Cu": 0.48, "O": 0.13}}, "structure": {"cell": {"a": 8.455, "c": 4.193}, "sites": [["Cu", "1a", 0, 0, 0], ["Mg", "2f", 0, 0.5, 0], ["Mg", "4j", 0.247, 0.247, 0], ["Mg", "4m", 0.2491, 0, 0.5], ["Mg", "4o", 0.2478, 0.5, 0.5], ["Fe", "1c", 0.5, 0.5, 0], ["O", "1b", 0, 0, 0.5], ["O", "1d", 0.5, 0.5, 0.5], ["O", "2e", 0, 0.5, 0.5], ["O", "4k", 0.2502, 0.2502, 0.5], ["O", "4l", 0.2586, 0, 0], ["O", "4n", 0.2506, 0.5, 0]], "relaxed_in": "r²SCAN+U (U = 2.5 eV on Fe)", "starting_structure": "a calculated one from the Materials Project"}, "ground_state": {"method": "r²SCAN+U", "program": "dft", "energy_above_hull_meV_per_atom": 39, "band_gap_eV": 0.0, "magnetic_order": "ferrimagnetic", "kind_of_order_is_decided_in_this_method": false}, "notes_on_the_results": {"notes": ["It is a half-metal in HSE06: the majority spin has a gap of 4.70 eV, with the Fermi level about 1.7 eV above the gap's lower edge.", "The moments change markedly in HSE06: one on Cu is 0.48 μB and has turned over, against 0.48 μB in r²SCAN+U.", "In r²SCAN+U it isn't a half-metal.", "HSE06's run for the gap ends with other moments than the ground state's: the net moment per formula unit goes from 3.68 to 5.00 μB.", "The remaining notes are on the crystal's structure and ground state.", "The magnetic order is undecided, since the lowest states are too close to rank with confidence.", "The ground state's Fermi level lies about 1.0 eV below a gap of about 1.0 eV, with 1 hole between them for every 32 atoms.", "The crystal comes out as a metal with its U, which suits insulators: a U favours moments, and an order of charges or orbitals that would open a gap can be missed."]}, "run_times": {"this_property": ["HSE06 single point with band energies, 2 runs (32 atoms, 64 k-points, bands at 3 k-points, spin-polarised): 74 to 91 s each on 32 vCPUs (AMD EPYC).", "PBEsol+U single point, 2 runs (32 atoms, 8 k-points, spin-polarised): 9 to 14 s each on 4 vCPUs.", "PBEsol+U search for the lowest filling of the orbitals (32 atoms, 8 k-points, spin-polarised, light settings): 56 s on 4 vCPUs (AMD EPYC).", "Together these used 93 vCPU-minutes."]}}